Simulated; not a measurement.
{"formula": "In2AlMoO6", "space_group": "R3", "property": "band gap and magnetic moments under pressure", "method": {"name": "r²SCAN+U (U = 2.7 eV on Mo), from cells of slightly less and more volume with the shape and atoms relaxed, at 0 K", "program": "our DFT code", "known_error": "In our tests of r²SCAN on nine mostly stiff crystals without moments, the gap's dE/d ln V was on average 1.0 eV from the measured one and its dE/dP 7 meV per GPa, though a soft crystal's error per GPa can be many times that, and those tests say nothing of a magnet's slopes."}, "notes": ["The remaining notes are on the crystal's structure and ground state.", "In r²SCAN+U, our DFT code puts Mo₂O₃, of which our lists have no measured sample, 0.2 eV per Mo below a mixture of Mo and MoO₂, with the metal at its fitted energy. VASP, whose U acts on other orbitals, puts it 0.1 eV above. So the energy of a reaction in which trivalent Mo changes its valence is unsure by a few tenths of an eV per Mo, which can bear on the energy above the hull.", "The gap in r²SCAN+U may be too narrow, but a U on Mo or W can also open a gap in a crystal that is really a metal.", "r²SCAN+U can choose the wrong magnetic order, or give one to a crystal that really has none."], "caution": "Some of these results are doubtful; see the notes after them.", "structure": {"cell": {"a": 5.308, "c": 13.938}, "sites": [["In", "3a", 0, 0, 0], ["In", "3a", 0, 0, 0.4982], ["Al", "3a", 0, 0, 0.7118], ["Mo", "3a", 0, 0, 0.2131], ["O", "9b", 0.0024, 0.3778, 0.4466], ["O", "9b", 0.061, 0.6882, 0.2873]], "relaxed_in": "r²SCAN+U (U = 2.7 eV on Mo)", "starting_structure": "a calculated one from the Alexandria database"}, "values": {"gap_slope_with_pressure_meV_per_GPa": 5.0, "gap_slope_with_log_volume_eV": -0.96, "least_direct_gap_slope_with_log_volume_eV": -1.2, "log_moment_slope_with_log_volume": 0.11, "hydrostatic_bulk_modulus_GPa": 191}, "ground_state": {"method": "r²SCAN+U", "program": "our DFT code", "energy_above_hull_meV_per_atom": 61, "band_gap_eV": 1.61, "magnetic_order": "antiferromagnetic"}, "notes_on_the_results": {"notes": ["With 2% less and more volume (steps of 0.02 in ln V), and the shape and atoms relaxed, in the same magnetic order, the pressure changes by +3.96 and −3.68 GPa, which is a bulk modulus of 191 GPa. Each 1% of volume changes a by 0.24% and c by 0.53%.", "The r²SCAN+U gap changes by +17 meV when squeezed and by −21 meV when stretched, so dE/d ln V is −0.96 eV and dE/dP is 5.0 meV per GPa.", "The least direct gap changes by +22 meV when squeezed and by −26 meV when stretched, so its dE/d ln V is −1.20 eV and its dE/dP is 6.3 meV per GPa.", "The integral of the spin density's size, which is 0.31 μB per atom, changes by −0.22% when squeezed and by +0.23% when stretched, so d ln m/d ln V is 0.11.", "A slope of under 1 eV in the volume is within the method's error, so even its sign is unsure."]}, "run_times": {"this_property": ["Our DFT code, r²SCAN+U relaxation in a fixed cell, 9 runs (20 atoms, 196 k-points, spin-polarised): from 47 s (3 steps) to 86 s (5 steps) on 16 vCPUs (AMD EPYC), summing to 9.7 min.", "Our DFT code, r²SCAN+U single point with band energies, 3 runs (20 atoms, 196 k-points, spin-polarised): from 37 s to 40 s (both of those: bands at 53 k-points) on 16 vCPUs (AMD EPYC), summing to 1.9 min.", "Together these used 3.1 vCPU-hours."]}}